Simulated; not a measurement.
{"material": "amorphous Sc₀.₈Ta₀.₂O₁.₇ on Ge", "family": "amorphous insulators on silicon, germanium and other cubic channels", "design": {"channel": "Ge", "host": "Sc", "guest": "Ta", "share": 0.2, "nitrogen": 0}, "what": "one periodic stack of amorphous Sc₀.₈Ta₀.₂O₁.₇ and Ge(001), with two interfaces", "formula": "Sc37Ta9Ge88O94", "method": "A stack is periodic, with two abrupt interfaces on Ge(001), and has no native oxide, interlayer, hydrogen or fixed charge. The insulator has just enough extra anions to take the electrons of the faces' cut bonds. The insulator was melted and quenched between the faces by the learned potential PET-MAD, with every mass set to 25 u, under restraints that keep the channel whole, its back bonds free of anions, the anions apart and the film unpolarised. Then r²SCAN relaxed it for up to about eight steps at one k-point, with the channel's inner planes held, and lined up the two sides by the potentials at their atoms. The insulator's edges are medians over 6 cells of the glass alone, which PET-MAD quenched and r²SCAN relaxed. They are from PBE0 with 1/ε∞ of exact exchange, in one snapshot of PET-MAD's zero-point and 300 K vibrations. The channel's edges are HSE06's at r²SCAN's lattice, with the valence edge raised as spin–orbit coupling raises r²SCAN's. The code is our DFT code, but for the channel's lattice and spin–orbit shift and the glass's ε∞, which are VASP's.", "check_against_measurements": {"summary": "This method failed its check, against internal photoemission from one group on 12 channels and photoemission from seven groups on silicon. Between channels, a change in the insulator's conduction edge over the channel's valence edge was 0.68 eV off (root mean square), where 0.5 was allowed and predicting no change gives 0.70. A change of insulator was 0.69 eV off for electrons, against 0.64, and 0.87 for holes, against 0.92. Without silica, both were about twice as far off as predicting no change. Against internal photoemission, the conduction edges of insulators other than silica lay 0.5 eV too low on silicon, on average, and 0.5 eV too high on germanium. Barriers for holes were 0.7 eV too high on average, and Al₂O₃'s and HfO₂'s on silicon 0.9 to 2.3 eV too high. Nine of the alloy channels weren't compared, SiGe among them. The channel's gap, which the barrier for electrons subtracts, is unchecked, as are the density, the permittivity and the bonds.", "properties": {}}, "caveats": ["The potential feels no long-range field, and it sets where the ions near the interface end up, and so the interface's dipole. Melting eight pairs again in r²SCAN moved their mean barriers by up to 0.7 eV, and the standard errors leave that out.", "A stack has a gap if r²SCAN gives it over 0.3 eV at its one k-point. The others are averaged in, and the mean is unsound if they are the majority.", "By our own rule, a cell is partly crystallised if its cations' strongest Bragg peak is over half a perfect crystal's. Glassy ones have 0.15 to 0.4 of it, and some lie between.", "The hybrid's gaps of these glasses can miss those of real films by about 2 eV either way. Silica's is 9.9 eV against a measured 8.9 (Afanas'ev and Stesmans, 2000)."], "this_stack": {"electron_barrier_ev": 2.662, "hole_barrier_ev": 2.493, "r2scan_gap_at_one_k_point_ev": 0.503}, "mean_of_all_stacks": {"electron_barrier_ev": 2.511, "hole_barrier_ev": 2.648, "percent_with_a_gap": 90.0}, "partly_crystallised": false, "strongest_bragg_peak_of_the_cations": 0.245, "mean_atom_of_the_channel_faces": {"bonds_to_insulator_anions": 2.062, "bonds_to_insulator_cations": 0.062, "bonds_along_the_face": 0.0, "share_with_under_four_bonds": 0.062}, "largest_force_left_ev_angstrom": 0.282, "quench_ps": 13.8, "structure_from_learned_potential": {"lattice_angstrom": [[11.361, 0.0, 0.0], [0.0, 11.361, 0.0], [0.0, 0.0, 32.614]], "sites_fractional": [["Ge", 0.9776, 0.9751, 0.4389], ["Ge", 0.2788, 0.2564, 0.4272], ["Ge", 0.0362, 0.5277, 0.4398], ["Ge", 0.2653, 0.7257, 0.4438], ["Ge", 0.5177, 0.0198, 0.4389], ["Ge", 0.7407, 0.2333, 0.4478], ["Ge", 0.4899, 0.4749, 0.4344], ["Ge", 0.7555, 0.7743, 0.4428], ["Ge", 0.127, 0.3773, 0.3926], ["Ge", 0.3889, 0.1167, 0.3873], ["Ge", 0.1352, 0.8682, 0.3993], ["Ge", 0.3809, 0.6184, 0.392], ["Ge", 0.6378, 0.3643, 0.3944], ["Ge", 0.8701, 0.122, 0.3956], ["Ge", 0.6273, 0.8795, 0.3938], ["Ge", 0.8741, 0.6296, 0.399], ["Ge", 0.9975, 0.2475, 0.3512], ["Ge", 0.2477, 0.995, 0.3503], ["Ge", 0.0037, 0.7501, 0.3523], ["Ge", 0.2503, 0.5012, 0.3482], ["Ge", 0.5065, 0.2538, 0.3477], ["Ge", 0.7507, 0.0008, 0.349], ["Ge", 0.5021, 0.7515, 0.3504], ["Ge", 0.7533, 0.5017, 0.3519], ["Ge", 0.125, 0.125, 0.3048], ["Ge", 0.375, 0.375, 0.3048], ["Ge", 0.125, 0.625, 0.3048], ["Ge", 0.375, 0.875, 0.3048], ["Ge", 0.625, 0.125, 0.3048], ["Ge", 0.875, 0.375, 0.3048], ["Ge", 0.625, 0.625, 0.3048], ["Ge", 0.875, 0.875, 0.3048], ["Ge", 0.0, 0.0, 0.2613], ["Ge", 0.25, 0.25, 0.2613], ["Ge", 0.0, 0.5, 0.2613], ["Ge", 0.25, 0.75, 0.2613], ["Ge", 0.5, 0.0, 0.2613], ["Ge", 0.75, 0.25, 0.2613], ["Ge", 0.5, 0.5, 0.2613], ["Ge", 0.75, 0.75, 0.2613], ["Ge", 0.125, 0.375, 0.2177], ["Ge", 0.375, 0.125, 0.2177], ["Ge", 0.125, 0.875, 0.2177], ["Ge", 0.375, 0.625, 0.2177], ["Ge", 0.625, 0.375, 0.2177], ["Ge", 0.875, 0.125, 0.2177], ["Ge", 0.625, 0.875, 0.2177], ["Ge", 0.875, 0.625, 0.2177], ["Ge", 0.0, 0.25, 0.1742], ["Ge", 0.25, 0.0, 0.1742], ["Ge", 0.0, 0.75, 0.1742], ["Ge", 0.25, 0.5, 0.1742], ["Ge", 0.5, 0.25, 0.1742], ["Ge", 0.75, 0.0, 0.1742], ["Ge", 0.5, 0.75, 0.1742], ["Ge", 0.75, 0.5, 0.1742], ["Ge", 0.125, 0.125, 0.1306], ["Ge", 0.375, 0.375, 0.1306], ["Ge", 0.125, 0.625, 0.1306], ["Ge", 0.375, 0.875, 0.1306], ["Ge", 0.625, 0.125, 0.1306], ["Ge", 0.875, 0.375, 0.1306], ["Ge", 0.625, 0.625, 0.1306], ["Ge", 0.875, 0.875, 0.1306], ["Ge", 0.0007, 0.9982, 0.0841], ["Ge", 0.2576, 0.2469, 0.0877], ["Ge", 0.0033, 0.5003, 0.0849], ["Ge", 0.2509, 0.7543, 0.0816], ["Ge", 0.505, 0.995, 0.0855], ["Ge", 0.7549, 0.2503, 0.0886], ["Ge", 0.4895, 0.5087, 0.0874], ["Ge", 0.7587, 0.7478, 0.0844], ["Ge", 0.1536, 0.392, 0.0452], ["Ge", 0.3495, 0.0959, 0.0442], ["Ge", 0.1165, 0.8752, 0.0344], ["Ge", 0.3885, 0.64, 0.0359], ["Ge", 0.6175, 0.3738, 0.0521], ["Ge", 0.8893, 0.1416, 0.0428], ["Ge", 0.6565, 0.8927, 0.041], ["Ge", 0.8792, 0.6173, 0.0373], ["Ge", 0.0405, 0.2589, 0.0044], ["Ge", 0.1909, 0.02, 0.9804], ["Ge", 0.0154, 0.7235, 0.9866], ["Ge", 0.2487, 0.5262, 0.9898], ["Ge", 0.501, 0.2222, 0.0166], ["Ge", 0.7682, 0.05, 0.9893], ["Ge", 0.5526, 0.7483, 0.998], ["Ge", 0.7165, 0.5036, 0.0032], ["O", 0.012, 0.4384, 0.6647], ["O", 0.3184, 0.0108, 0.9494], ["Sc", 0.1439, 0.1187, 0.5208], ["Sc", 0.876, 0.6761, 0.8865], ["Sc", 0.32, 0.9303, 0.7062], ["O", 0.2553, 0.3785, 0.867], ["O", 0.1321, 0.1294, 0.7972], ["O", 0.9868, 0.1197, 0.7209], ["O", 0.2814, 0.465, 0.9387], ["O", 0.2038, 0.5427, 0.7057], ["O", 0.3336, 0.5666, 0.7724], ["O", 0.1001, 0.5977, 0.569], ["Ta", 0.0189, 0.2288, 0.7686], ["O", 0.8722, 0.8704, 0.4585], ["O", 0.6199, 0.702, 0.654], ["O", 0.4141, 0.1474, 0.8176], ["O", 0.0643, 0.0823, 0.5758], ["O", 0.3152, 0.108, 0.7201], ["O", 0.1207, 0.7672, 0.792], ["O", 0.7398, 0.3849, 0.682], ["O", 0.3309, 0.6199, 0.8566], ["O", 0.0124, 0.5806, 0.7481], ["O", 0.4748, 0.7878, 0.8001], ["O", 0.2804, 0.0391, 0.5486], ["O", 0.2932, 0.7611, 0.7279], ["Sc", 0.1924, 0.9824, 0.599], ["Sc", 0.9399, 0.7178, 0.7804], ["O", 0.1648, 0.2297, 0.6449], ["O", 0.8052, 0.6113, 0.6922], ["O", 0.7588, 0.7224, 0.7738], ["Sc", 0.9081, 0.4831, 0.7107], ["O", 0.2753, 0.4803, 0.6168], ["Ta", 0.119, 0.9355, 0.7968], ["O", 0.3831, 0.3617, 0.4503], ["O", 0.7815, 0.1828, 0.9496], ["O", 0.6018, 0.1135, 0.9848], ["O", 0.1044, 0.9684, 0.936], ["O", 0.9661, 0.7543, 0.9355], ["Sc", 0.9375, 0.4439, 0.8368], ["O", 0.7334, 0.3986, 0.9629], ["O", 0.3783, 0.3994, 0.6958], ["Sc", 0.6844, 0.7105, 0.7151], ["Sc", 0.8024, 0.0201, 0.8314], ["O", 0.2155, 0.9767, 0.6603], ["Sc", 0.1514, 0.3044, 0.9129], ["O", 0.3269, 0.3334, 0.7799], ["O", 0.6496, 0.9228, 0.8305], ["O", 0.5913, 0.5668, 0.8162], ["Sc", 0.158, 0.1231, 0.6945], ["O", 0.9519, 0.6183, 0.8353], ["Sc", 0.5469, 0.2237, 0.851], ["O", 0.8212, 0.5692, 0.6035], ["O", 0.715, 0.8941, 0.7112], ["Sc", 0.3289, 0.3279, 0.514], ["O", 0.8965, 0.1823, 0.6377], ["Sc", 0.4823, 0.9831, 0.9321], ["O", 0.3702, 0.6893, 0.6478], ["Sc", 0.9828, 0.5498, 0.6162], ["O", 0.6741, 0.1551, 0.8203], ["Sc", 0.5234, 0.6816, 0.5138], ["O", 0.5508, 0.4422, 0.6355], ["Sc", 0.8856, 0.9565, 0.7299], ["O", 0.6378, 0.6237, 0.9813], ["O", 0.1328, 0.6228, 0.9748], ["O", 0.7499, 0.1099, 0.7235], ["Sc", 0.2028, 0.3914, 0.6699], ["O", 0.0435, 0.0375, 0.4811], ["O", 0.8515, 0.9579, 0.9564], ["O", 0.0052, 0.3372, 0.8813], ["O", 0.1532, 0.9589, 0.741], ["O", 0.5195, 0.8283, 0.9543], ["Sc", 0.4726, 0.9583, 0.8196], ["O", 0.5308, 0.5246, 0.9041], ["Sc", 0.7075, 0.5457, 0.6437], ["Sc", 0.3103, 0.7296, 0.7968], ["O", 0.7038, 0.6637, 0.8715], ["O", 0.9996, 0.3974, 0.5801], ["O", 0.8914, 0.1742, 0.8005], ["Sc", 0.836, 0.2318, 0.688], ["O", 0.4933, 0.9302, 0.6734], ["O", 0.545, 0.5566, 0.7251], ["Sc", 0.5569, 0.3718, 0.6953], ["O", 0.5184, 0.5325, 0.4822], ["O", 0.1422, 0.6336, 0.4564], ["Ta", 0.6596, 0.5001, 0.8646], ["O", 0.4972, 0.8188, 0.5618], ["Sc", 0.3677, 0.8937, 0.5306], ["O", 0.8641, 0.8488, 0.8693], ["Sc", 0.427, 0.1984, 0.7527], ["Ta", 0.3734, 0.4915, 0.8851], ["Ta", 0.9515, 0.9427, 0.9064], ["O", 0.4474, 0.9714, 0.482], ["O", 0.8866, 0.0748, 0.8831], ["O", 0.7654, 0.4087, 0.8209], ["O", 0.8864, 0.3295, 0.7435], ["Ta", 0.1031, 0.4563, 0.5374], ["O", 0.4349, 0.3307, 0.5625], ["O", 0.2608, 0.4827, 0.5207], ["Sc", 0.2556, 0.2365, 0.8272], ["O", 0.3505, 0.7476, 0.4893], ["Sc", 0.8706, 0.3381, 0.9217], ["O", 0.1494, 0.1747, 0.9749], ["O", 0.007, 0.3431, 0.9599], ["O", 0.1371, 0.3004, 0.7258], ["Sc", 0.6428, 0.7473, 0.8186], ["O", 0.5108, 0.0165, 0.7558], ["O", 0.6699, 0.3275, 0.8902], ["O", 0.0914, 0.6846, 0.6479], ["Sc", 0.2238, 0.6755, 0.6091], ["O", 0.5452, 0.1812, 0.6955], ["O", 0.5488, 0.1434, 0.9065], ["Sc", 0.7425, 0.2714, 0.7813], ["O", 0.2502, 0.199, 0.476], ["O", 0.4155, 0.9524, 0.8787], ["O", 0.8309, 0.4937, 0.8914], ["Sc", 0.3757, 0.5995, 0.7048], ["Sc", 0.2376, 0.9898, 0.8873], ["O", 0.6217, 0.129, 0.4538], ["O", 0.0816, 0.9411, 0.8599], ["O", 0.5715, 0.3234, 0.7602], ["Sc", 0.0281, 0.2336, 0.6054], ["Sc", 0.4804, 0.468, 0.7821], ["O", 0.0089, 0.4637, 0.4889], ["O", 0.9319, 0.9358, 0.7901], ["Ta", 0.4313, 0.4598, 0.5964], ["O", 0.2792, 0.9219, 0.8154], ["O", 0.481, 0.394, 0.8462], ["O", 0.2505, 0.8267, 0.5803], ["Ta", 0.6295, 0.2546, 0.9415], ["O", 0.9647, 0.8042, 0.7228], ["O", 0.491, 0.3086, 0.9692], ["Sc", 0.1104, 0.7045, 0.7088], ["O", 0.2143, 0.1613, 0.8835], ["O", 0.0741, 0.3677, 0.7998], ["O", 0.6683, 0.7357, 0.4841], ["Sc", 0.1971, 0.4474, 0.7599], ["Sc", 0.4984, 0.7885, 0.6253], ["O", 0.1623, 0.2914, 0.5412], ["Ta", 0.598, 0.0245, 0.7085], ["O", 0.4815, 0.5872, 0.5674]]}, "structure_after_r2scan": {"lattice_angstrom": [[11.361, 0.0, 0.0], [0.0, 11.361, 0.0], [0.0, 0.0, 32.614]], "sites_fractional": [["Ge", 0.9689, 0.976, 0.4374], ["Ge", 0.2743, 0.2576, 0.4271], ["Ge", 0.0334, 0.5265, 0.4387], ["Ge", 0.2607, 0.7239, 0.4433], ["Ge", 0.5085, 0.018, 0.4382], ["Ge", 0.7329, 0.2263, 0.4529], ["Ge", 0.4862, 0.4765, 0.4368], ["Ge", 0.7484, 0.7734, 0.4421], ["Ge", 0.1226, 0.3755, 0.3924], ["Ge", 0.3846, 0.1194, 0.3872], ["Ge", 0.1308, 0.8693, 0.3977], ["Ge", 0.3814, 0.6203, 0.391], ["Ge", 0.6381, 0.3624, 0.3956], ["Ge", 0.8616, 0.1293, 0.3943], ["Ge", 0.6225, 0.8796, 0.3934], ["Ge", 0.8711, 0.6288, 0.3993], ["Ge", 0.9956, 0.2465, 0.3501], ["Ge", 0.247, 0.9955, 0.3496], ["Ge", 0.0009, 0.7482, 0.3523], ["Ge", 0.2492, 0.4995, 0.3489], ["Ge", 0.5066, 0.2543, 0.3485], ["Ge", 0.7488, 0.0006, 0.3492], ["Ge", 0.5022, 0.7521, 0.3493], ["Ge", 0.7514, 0.4999, 0.3518], ["Ge", 0.125, 0.125, 0.3048], ["Ge", 0.375, 0.375, 0.3048], ["Ge", 0.125, 0.625, 0.3048], ["Ge", 0.375, 0.875, 0.3048], ["Ge", 0.625, 0.125, 0.3048], ["Ge", 0.875, 0.375, 0.3048], ["Ge", 0.625, 0.625, 0.3048], ["Ge", 0.875, 0.875, 0.3048], ["Ge", 0.0, 0.0, 0.2613], ["Ge", 0.25, 0.25, 0.2613], ["Ge", 0.0, 0.5, 0.2613], ["Ge", 0.25, 0.75, 0.2613], ["Ge", 0.5, 0.0, 0.2613], ["Ge", 0.75, 0.25, 0.2613], ["Ge", 0.5, 0.5, 0.2613], ["Ge", 0.75, 0.75, 0.2613], ["Ge", 0.125, 0.375, 0.2177], ["Ge", 0.375, 0.125, 0.2177], ["Ge", 0.125, 0.875, 0.2177], ["Ge", 0.375, 0.625, 0.2177], ["Ge", 0.625, 0.375, 0.2177], ["Ge", 0.875, 0.125, 0.2177], ["Ge", 0.625, 0.875, 0.2177], ["Ge", 0.875, 0.625, 0.2177], ["Ge", 0.0, 0.25, 0.1742], ["Ge", 0.25, 0.0, 0.1742], ["Ge", 0.0, 0.75, 0.1742], ["Ge", 0.25, 0.5, 0.1742], ["Ge", 0.5, 0.25, 0.1742], ["Ge", 0.75, 0.0, 0.1742], ["Ge", 0.5, 0.75, 0.1742], ["Ge", 0.75, 0.5, 0.1742], ["Ge", 0.125, 0.125, 0.1306], ["Ge", 0.375, 0.375, 0.1306], ["Ge", 0.125, 0.625, 0.1306], ["Ge", 0.375, 0.875, 0.1306], ["Ge", 0.625, 0.125, 0.1306], ["Ge", 0.875, 0.375, 0.1306], ["Ge", 0.625, 0.625, 0.1306], ["Ge", 0.875, 0.875, 0.1306], ["Ge", 0.9952, 0.9999, 0.0845], ["Ge", 0.2561, 0.2458, 0.0877], ["Ge", 0.0001, 0.5009, 0.0852], ["Ge", 0.2451, 0.7555, 0.0814], ["Ge", 0.5004, 0.9968, 0.0861], ["Ge", 0.7511, 0.2527, 0.089], ["Ge", 0.4856, 0.51, 0.088], ["Ge", 0.7543, 0.7485, 0.0845], ["Ge", 0.1428, 0.3845, 0.0446], ["Ge", 0.3374, 0.0861, 0.044], ["Ge", 0.0998, 0.8699, 0.0341], ["Ge", 0.3761, 0.6346, 0.0355], ["Ge", 0.6061, 0.3682, 0.0528], ["Ge", 0.875, 0.1362, 0.0422], ["Ge", 0.6435, 0.888, 0.0409], ["Ge", 0.8645, 0.6081, 0.0374], ["Ge", 0.0238, 0.2535, 0.0052], ["Ge", 0.156, 0.0065, 0.9772], ["Ge", 0.9937, 0.7145, 0.9867], ["Ge", 0.2292, 0.5206, 0.9903], ["Ge", 0.4867, 0.2159, 0.0198], ["Ge", 0.7466, 0.0442, 0.991], ["Ge", 0.537, 0.7438, 0.9988], ["Ge", 0.6965, 0.4973, 0.0032], ["O", 0.9728, 0.4319, 0.6616], ["O", 0.2829, 0.9938, 0.9467], ["Sc", 0.1354, 0.1218, 0.5188], ["Sc", 0.8373, 0.6612, 0.888], ["Sc", 0.2744, 0.9217, 0.7067], ["O", 0.2147, 0.3613, 0.8677], ["O", 0.0802, 0.1129, 0.795], ["O", 0.9399, 0.1012, 0.7193], ["O", 0.2557, 0.4556, 0.9398], ["O", 0.1569, 0.5333, 0.7051], ["O", 0.2843, 0.5516, 0.7722], ["O", 0.0651, 0.6034, 0.5682], ["Ta", 0.9684, 0.2123, 0.7656], ["O", 0.8632, 0.8733, 0.4568], ["O", 0.5802, 0.6846, 0.6543], ["O", 0.368, 0.1322, 0.8169], ["O", 0.0494, 0.082, 0.5722], ["O", 0.2593, 0.0985, 0.7215], ["O", 0.0748, 0.7534, 0.7897], ["O", 0.6783, 0.3525, 0.6745], ["O", 0.2881, 0.605, 0.8562], ["O", 0.9707, 0.5645, 0.7489], ["O", 0.4293, 0.7711, 0.8003], ["O", 0.2683, 0.0414, 0.5479], ["O", 0.2521, 0.7489, 0.727], ["Sc", 0.1773, 0.9873, 0.5978], ["Sc", 0.8928, 0.7002, 0.7808], ["O", 0.1294, 0.2209, 0.643], ["O", 0.7515, 0.5755, 0.6951], ["O", 0.7147, 0.6996, 0.7755], ["Sc", 0.8758, 0.4669, 0.7105], ["O", 0.2284, 0.4736, 0.6158], ["Ta", 0.0714, 0.9219, 0.7947], ["O", 0.3714, 0.3699, 0.45], ["O", 0.7581, 0.1784, 0.9493], ["O", 0.588, 0.111, 0.9888], ["O", 0.0653, 0.9565, 0.9347], ["O", 0.9341, 0.7379, 0.9366], ["Sc", 0.8994, 0.4311, 0.8377], ["O", 0.7036, 0.3922, 0.9625], ["O", 0.3291, 0.3887, 0.6974], ["Sc", 0.6322, 0.682, 0.7172], ["Sc", 0.7549, 0.0117, 0.829], ["O", 0.175, 0.969, 0.6592], ["Sc", 0.1157, 0.2849, 0.9127], ["O", 0.2795, 0.3178, 0.7791], ["O", 0.6058, 0.9107, 0.8276], ["O", 0.5467, 0.5505, 0.8172], ["Sc", 0.1089, 0.1127, 0.6919], ["O", 0.9121, 0.6056, 0.8363], ["Sc", 0.4988, 0.2075, 0.8525], ["O", 0.7806, 0.5518, 0.6047], ["O", 0.6552, 0.8673, 0.7175], ["Sc", 0.3167, 0.335, 0.5133], ["O", 0.8687, 0.174, 0.6338], ["Sc", 0.4463, 0.9663, 0.9288], ["O", 0.3302, 0.6685, 0.6454], ["Sc", 0.9441, 0.5458, 0.6146], ["O", 0.6244, 0.1478, 0.8188], ["Sc", 0.5135, 0.685, 0.5154], ["O", 0.4882, 0.4407, 0.6361], ["Sc", 0.8326, 0.9355, 0.7279], ["O", 0.6251, 0.6213, 0.9813], ["O", 0.1165, 0.6205, 0.9757], ["O", 0.7058, 0.0756, 0.7077], ["Sc", 0.1605, 0.3839, 0.6681], ["O", 0.035, 0.0397, 0.4791], ["O", 0.8169, 0.9505, 0.9553], ["O", 0.9691, 0.3226, 0.8818], ["O", 0.1064, 0.9364, 0.7388], ["O", 0.4976, 0.8214, 0.9551], ["Sc", 0.4275, 0.9429, 0.8166], ["O", 0.4912, 0.5109, 0.9036], ["Sc", 0.6612, 0.5234, 0.6434], ["Sc", 0.2643, 0.7147, 0.7955], ["O", 0.6647, 0.65, 0.8716], ["O", 0.9796, 0.3956, 0.5774], ["O", 0.8368, 0.1588, 0.796], ["Sc", 0.7892, 0.2136, 0.6825], ["O", 0.4465, 0.9129, 0.6694], ["O", 0.4955, 0.5567, 0.728], ["Sc", 0.5043, 0.3417, 0.6911], ["O", 0.5065, 0.5291, 0.4858], ["O", 0.1456, 0.6243, 0.4557], ["Ta", 0.6195, 0.4876, 0.8651], ["O", 0.4842, 0.8214, 0.5586], ["Sc", 0.3535, 0.8956, 0.5295], ["O", 0.821, 0.8321, 0.8707], ["Sc", 0.3807, 0.1814, 0.7523], ["Ta", 0.333, 0.4767, 0.8843], ["Ta", 0.9107, 0.9319, 0.9041], ["O", 0.4326, 0.968, 0.4799], ["O", 0.8435, 0.0615, 0.8801], ["O", 0.7277, 0.3991, 0.8205], ["O", 0.8332, 0.3114, 0.7389], ["Ta", 0.0884, 0.4596, 0.5388], ["O", 0.4151, 0.3354, 0.5623], ["O", 0.2564, 0.4901, 0.5331], ["Sc", 0.2066, 0.2214, 0.8255], ["O", 0.3419, 0.7455, 0.4893], ["Sc", 0.8423, 0.3306, 0.9242], ["O", 0.1226, 0.1633, 0.9737], ["O", 0.983, 0.3355, 0.9608], ["O", 0.0828, 0.2892, 0.7235], ["Sc", 0.5981, 0.7322, 0.8191], ["O", 0.4532, 0.9944, 0.7523], ["O", 0.6273, 0.3161, 0.8897], ["O", 0.0491, 0.6817, 0.6486], ["Sc", 0.1814, 0.6797, 0.6098], ["O", 0.4898, 0.1609, 0.6963], ["O", 0.5165, 0.1278, 0.9089], ["Sc", 0.6936, 0.2703, 0.7813], ["O", 0.2502, 0.1976, 0.4757], ["O", 0.3765, 0.9364, 0.8762], ["O", 0.7939, 0.4795, 0.8914], ["Sc", 0.3306, 0.5874, 0.7036], ["Sc", 0.1975, 0.9718, 0.8849], ["O", 0.6147, 0.1225, 0.4549], ["O", 0.0383, 0.9256, 0.8586], ["O", 0.5256, 0.3136, 0.7575], ["Sc", 0.9975, 0.2276, 0.602], ["Sc", 0.434, 0.4561, 0.7809], ["O", 0.0051, 0.465, 0.4883], ["O", 0.8849, 0.9215, 0.7887], ["Ta", 0.3844, 0.4688, 0.5929], ["O", 0.2322, 0.9092, 0.8141], ["O", 0.4353, 0.3765, 0.8457], ["O", 0.2366, 0.8277, 0.5817], ["Ta", 0.602, 0.2429, 0.9417], ["O", 0.9116, 0.7841, 0.7217], ["O", 0.4698, 0.2978, 0.9719], ["Sc", 0.0673, 0.6972, 0.7101], ["O", 0.1721, 0.1429, 0.8815], ["O", 0.0254, 0.3494, 0.7982], ["O", 0.6578, 0.7359, 0.4829], ["Sc", 0.1506, 0.4326, 0.7584], ["Sc", 0.4619, 0.7592, 0.6196], ["O", 0.1491, 0.2958, 0.537], ["Ta", 0.5476, 0.9981, 0.7053], ["O", 0.4597, 0.6029, 0.5724]]}, "definitions": "The barrier for holes is the channel's valence edge less the insulator's, and that for electrons is the insulator's conduction edge less the channel's. By our own rule, the glass's valence edge passes over one filled level for every 20 anions, which in oxides usually puts it 0.2 to 0.7 eV under the highest, and with nitrogen can put it further. Its conduction edge passes over up to as many empty levels that are spread over fewer than ten atoms.", "run_times": ["r²SCAN and HSE06 on the channel's crystal in our DFT code (8 atoms): 44 s on 16 vCPUs (Intel Xeon).", "melt, quench and vibrations of the glass with PET-MAD, 6 runs (108 atoms): 968 to 3,310 s each on 4 vCPUs (AMD EPYC, Intel Xeon).", "r²SCAN relaxation of the glass in our DFT code, 6 runs (108 atoms): 245 to 1,300 s each on 16 vCPUs (AMD EPYC, Intel Xeon).", "levels of the glass in our DFT code, once with HSE06 and twice with dielectric-dependent PBE0, 6 runs (108 atoms): 256 to 630 s each on 16 vCPUs (AMD EPYC, Intel Xeon).", "melt and quench of the insulator on the channel with PET-MAD, 10 runs (228 atoms): 744 to 1,160 s each on 16 vCPUs (Intel Xeon).", "r²SCAN relaxation of the stack in our DFT code, 10 runs (228 atoms): 250 to 627 s each on 16 vCPUs (Intel Xeon)."]}